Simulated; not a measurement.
{"formula": "Ca3Ni7In2", "space_group": "R-3m", "property": "orbital make-up of the electronic states", "method": {"name": "r²SCAN, with Löwdin's projections of the states", "program": "our DFT code", "known_error": "In our tests on 61 crystals, our DFT code and VASP agreed within 0.05 eV on a centre and 1 point on a share nine times in ten, but another choice of orbitals often changes a share by 10 to 60% of itself, and typically moves a centre by 0.1 eV, or by 0.3 for an early metal's d and 0.7 for a metal's p."}, "notes": ["Our DFT code projects the states on free atoms' orbitals, made orthogonal by Löwdin's method, and our own script averages over energy, so counts and shares are approximate.", "A shell's centre is the mean energy of the middle 80% of its filled states, over all its element's atoms, and its marks are the means around their 10% and 90% points. Its count includes its share of the bonds, so a formally empty shell has one too.", "Energies are from the Fermi level, and states are counted down to −12 eV, or −17 for In 5s and In 5p. A shell may have gaps between its marks, so its centre is a mean and needn't be a level. Weight in a distant band can pull a mark far out, and the centre too.", "Densities of states are of both spins, and are converged to about 5%, except beside narrow peaks and in dips. Those at the Fermi level are averaged over about 0.1 eV, so beside a steep edge they take in its tail.", "The rest of the states lies in shells that aren't named, such as most elements' outer s, or in no orbital, as between the atoms. Most metals' empty p shells aren't projected on, so their neighbours' counts and shares take in part of that weight.", "The empty d shell of Ca is projected on for the shares, and not for the counts.", "The d shell of Ca is wide enough to take in part of the neighbours' states, so its weight at the Fermi level can be too high.", "These states are calculated without spin–orbit coupling, which would split In 5p."], "structure": {"cell": {"a": 5.294, "c": 24.213}, "sites": [["Ca", "3a", 0, 0, 0], ["Ca", "6c", 0, 0, 0.1406], ["Ni", "3b", 0, 0, 0.5], ["Ni", "18h", 0.1604, 0.8396, 0.4202], ["In", "6c", 0, 0, 0.3308]], "relaxed_in": "r²SCAN", "starting_structure": "a calculated one from the Alexandria database"}, "values": {"filled_shells": {"Ni 3d": {"electrons_per_atom": 9.0, "centre_eV": -1.54, "lower_mark_eV": -2.7, "upper_mark_eV": -0.6}, "In 5s": {"electrons_per_atom": 1.3, "centre_eV": -6.24, "lower_mark_eV": -8.8, "upper_mark_eV": -1.8}, "In 5p": {"electrons_per_atom": 2.6, "centre_eV": -3.44, "lower_mark_eV": -6.7, "upper_mark_eV": -0.8}}, "states_at_the_fermi_level_per_eV_per_atom": 0.77, "mean_states_per_eV_per_atom_in_ranges_from_the_fermi_level": {"−1.5 to 0 eV": 1.92, "−0.3 to 0 eV": 1.01, "0 to 0.3 eV": 0.53, "0 to 1.5 eV": 0.49}, "shares_at_the_fermi_level_percent": {"Ni 3d": 67, "In 5p": 10, "Ca 3d": 8, "In 5s": 2, "the rest": 13}, "states_at_the_fermi_level_per_eV_per_atom_of_its_element": {"Ca 3d": 0.25, "Ni 3d": 0.88, "In 5s": 0.072, "In 5p": 0.48}}, "ground_state": {"method": "r²SCAN", "program": "our DFT code", "energy_above_hull_meV_per_atom": 98, "magnetic_order": "none"}, "notes_on_the_results": {"notes": ["Within 1.5 eV of the Fermi level the density of states, per eV and atom and averaged over about 0.1 eV, is highest (3.38) at −0.90 eV. It stays above half of that from −2.23 to −0.68 eV, which reaches beyond those 1.5 eV. Within 1.5 eV of the Fermi level it is lowest (0.40) at +1.05 eV."]}, "run_times": {"this_property": ["Our DFT code, r²SCAN single point with density of states, 2 runs (12 atoms, 8×8×8 k-mesh, 15×15×15 k-mesh for the density of states): 29 to 35 s each on 16 vCPUs (AMD EPYC).", "Of these, the runs added for the analysis of the shells (methods run: r²SCAN) used 7.7 vCPU-minutes.", "Of these, the runs added for the analysis of the Fermi level (methods run: r²SCAN) used 9.3 vCPU-minutes.", "A calculation may also rest on runs that weren't added for it."]}}